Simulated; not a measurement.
{"formula": "LaAuO", "space_group": "P4/nmm", "property": "self-trapping of a carrier as a small polaron", "of": {"carrier": "hole"}, "method": {"name": "r²SCAN supercell at one k-point, searched from several distortions in PBEsol, with the carrier's self-interaction avoided by taking its energy from an orbital of the distorted, neutral cell and its forces from a run with a twentieth of it, and corrected for the cell's size", "program": "VASP 6.6.1, with our DFT code for the permittivities, and pydefect 0.10.1 for the correction", "known_error": "In 34 cases in oxides and halides, of which only three were free holes, it agreed with measurement on whether a carrier traps itself."}, "notes": ["The values leave out spin–orbit coupling."], "caution": "Some of these results are doubtful; see the notes after them.", "structure": {"origin_choice": 2, "cell": {"a": 4.05, "c": 7.562}, "sites": [["La", "2c", 0.25, 0.25, 0.1633], ["Au", "2c", 0.25, 0.25, 0.587], ["O", "2a", 0.75, 0.25, 0]], "relaxed_in": "r²SCAN", "starting_structure": "a calculated one, made by putting other elements into a structure from the Materials Project or the Crystallography Open Database and relaxing it with the learned potential PET-OMat"}, "values": {"trapping_energy_eV": null}, "ground_state": {"method": "r²SCAN", "program": "our DFT code", "energy_above_hull_meV_per_atom": 0, "magnetic_order": "none"}, "notes_on_the_results": {"notes": ["The perfect crystal gains by a distortion that a defect or a carrier set off in another calculation, so it is probably unstable at 0 K, and these numbers are for the undistorted form.", "The supercell has 48 atoms, and its images lie 11.1 Å apart. In that cell, at one mean-value k-point, away from Γ, VASP relaxed four starting distortions with PBEsol. In r²SCAN, at that k-point, the undistorted cell's highest filled orbital is 68% on Au, 16% on O and 16% on La, counting only what lies within spheres about the atoms. The hole's level is the energy of the highest filled orbital of the distorted, neutral cell.", "Self-trapping energy: not settled, since from one starting structure its level reached the other band edge, which a semilocal gap puts too near, and the method can't follow it there.", "No starting structure that finished left the hole localised.", "The remaining notes are on the crystal's structure and ground state.", "In r²SCAN, a gap as narrow as this crystal's is often half the real one, or less."]}, "run_times": {"this_property": ["Our DFT code, r²SCAN single point (6 atoms, 64 k-points): 5 s on 4 vCPUs (Intel Xeon 6975P-C).", "Our DFT code, r²SCAN DFPT Γ-point phonons, permittivity and Born charges with their ground state (6 atoms, 192 k-points, 1,183-point k-mesh for the density and further k-points of its own for the field's response): 78 s on 4 vCPUs (Intel Xeon 6975P-C)."]}}